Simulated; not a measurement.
{"formula": "Tl4PbBr6", "space_group": "R-3c", "property": "relaxed structure and formation energy", "method": {"name": "r²SCAN+rVV10", "program": "dft"}, "notes": ["A learned potential took the relaxation's first steps, and DFT finished it. No distortion of lower symmetry was looked for, except any that an order of spins or orbitals brings, so the crystal may be unstable against one.", "The values with spin–orbit coupling rest on a further run, with no atom moved. All the others leave it out. In our tests on four compounds of Pb, formation energies lay 0.12 eV per atom below measured enthalpies on average without the coupling, and 0.03 below with it.", "The hull is built from a list of measured and predicted phases of these elements, in the same method. Most of those were relaxed by a learned potential and then loosely by DFT, which in a few left the potential's cell as it was.", "Without spin–orbit coupling, which lowers free atoms of Tl, Pb, Bi and Po, the cohesive energy is too high.", "A label such as Tl1 counts that element's sites, in the structure's order.", "The formation energy is relative to hcp Tl, fcc Pb and solid Br₂.", "Without spin–orbit coupling, the gap in r²SCAN+rVV10 of a halide of Tl or Pb is typically about 10% too narrow.", "With spin–orbit coupling a gap in r²SCAN+rVV10 is usually too narrow, so it needn't be nearer the real one than the gap without."], "structure": {"cell": {"a": 12.847, "c": 15.816}, "sites": [["Tl", "6a", 0, 0, 0.25], ["Tl", "18e", 0.3828, 0, 0.25], ["Pb", "6b", 0, 0, 0], ["Br", "36f", 0.0356, 0.2049, 0.39]], "relaxed_in": "r²SCAN+rVV10", "before_relaxation": {"source": "a calculated one from the Alexandria database", "space_group": "R-3c", "cell": {"a": 13.235, "c": 16.152}, "sites": [["Tl", "6a", 0, 0, 0.25], ["Tl", "18e", 0.3704, 0, 0.25], ["Pb", "6b", 0, 0, 0], ["Br", "36f", 0.0362, 0.2021, 0.3915]]}}, "values": {"formation_energy_eV_per_atom": -0.963, "energy_above_hull_meV_per_atom": 29, "cohesive_energy_eV_per_atom": 2.91, "band_gap_eV": 3.14, "gap_is_direct": false, "least_direct_gap_eV": 3.28, "density_g_per_cm3": 6.63, "volume_Å3_per_atom": 34.25, "magnetic_order": "none", "formation_energy_with_spin_orbit_eV_per_atom": -0.875, "band_gap_with_spin_orbit_eV": 2.71, "least_direct_gap_with_spin_orbit_eV": 2.77, "dimensions_of_bonding": 3, "is_polar": false, "nearest_neighbours_Å": {"Pb–Br": 2.99, "Tl–Br": 3.29}, "neighbours": {"Tl1": "6 Br at 3.29 Å [distorted TlBr₆ trigonal prism]", "Tl2": "8 Br at 3.37 to 3.58 Å", "Pb": "6 Br at 2.99 Å [PbBr₆ octahedron]", "Br": "1 Pb at 2.99 Å and 5 Tl at 3.29 to 3.58 Å"}, "shortest_distances_of_other_pairs_Å": {"Tl–Pb": 3.95}, "lowest_mixture_of_other_formulas": [{"formula": "Tl3PbBr5", "space_group": "P2_12_12_1", "share_of_atoms": 0.818, "formation_energy_eV_per_atom": -1.0, "structure_is_from": "the Materials Project"}, {"formula": "TlBr", "space_group": "Pm-3m", "share_of_atoms": 0.182, "formation_energy_eV_per_atom": -0.954, "structure_is_from": "the Materials Project"}], "energy_above_that_mixture_meV_per_atom": 29}, "notes_on_the_results": {"notes": ["Through its 6 Br, Tl1 shares faces with 2 Pb, edges with 9 Tl, and corners with 6 Tl (Tl–Br–Tl 159°). Through its 8 Br, Tl2 shares faces with 4 Tl and 2 Pb, edges with 7 Tl, and corners with 6 Tl and 2 Pb. Through its 6 Br, Pb shares faces with 8 Tl, and corners with 6 Tl.", "Another structure of this formula, one built by analogy in space group Pbam, lies 16 meV per atom below the crystal. That structure has a formation energy of −0.979 eV per atom and 32.9 Å³ per atom, and is listed with 22 atoms in its primitive cell. On its own mesh of k-points, that structure's gap is 2.8 eV in r²SCAN+rVV10.", "No moments survive from a start with parallel spins.", "The band gap is indirect, from a point near k = (0, 0, 1) to a point near k = (0.28, 0.28, 0). The least direct gap lies at a point near k = (0.4, 0.4, 0). Here k is in the reciprocal axes of the conventional cell."], "on_the_method": {"known_error": "On compounds with a large volume per atom in our tests, it missed measured formation enthalpies by 0.06 eV per atom and volumes by 1.7% on average. Its competing phases and elements may have used any of our builds. Put on one zero, their energies agreed within 0.13 meV per atom in nine of ten, but about one magnetic run in fifty ended in another state."}}, "run_times": {"relaxation_and_ground_state": ["The learned potential PET-MAD, first guess at the structure, which DFT may not use (22 atoms): 23 s on 4 vCPUs (Intel Xeon).", "r²SCAN+rVV10 single point (22 atoms, 3×3×3 k-mesh, spin-polarised): 19 s on 16 vCPUs (Intel Xeon).", "r²SCAN+rVV10 single point (22 atoms, 3×3×3 k-mesh): 30 s on 4 vCPUs (Intel Xeon).", "r²SCAN+rVV10 relaxation, 2 runs (22 atoms): 18 s (54 k-points, 2 steps) and 23 s (3×3×3 k-mesh, 7 steps) on 16 vCPUs (Intel Xeon).", "r²SCAN+rVV10 single point with band energies, 2 runs (22 atoms, 3×3×3 k-mesh): 16 s (bands at 35 k-points) and 23 s (bands at 29 k-points) on 16 vCPUs (Intel Xeon).", "r²SCAN+rVV10+SOC single point with band energies, 2 runs (22 atoms, 3×3×3 k-mesh): 36 s (bands at 12 k-points) and 76 s (with a search for the band edges over many further k-points) on 16 vCPUs (Intel Xeon).", "Together these used 60 vCPU-minutes."]}}